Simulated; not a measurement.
{"formula": "Cu2GeS3", "space_group": "Cmc2_1", "property": "electric field gradients and quadrupole couplings", "method": {"name": "r²SCAN", "program": "dft", "known_error": "In our tests on 74 crystals, 83 quadrupole couplings of various elements lay typically 10% from the measured ones, and within 25% four times in five, though small ones can be far off."}, "notes": ["The gradients are for atoms at rest. Vzz is the tensor's principal value of largest size. A coupling is the size of eQVzz/h, for the isotope's tabulated quadrupole moment Q (Stone, IAEA, INDC(NDS)-0833, 2021). A site's number counts its element's sites in the structure's order.", "The remaining notes are on the crystal's structure and ground state.", "r²SCAN puts Cu's and Ag's filled d levels too high, so such a compound's gap is typically 0.6 to 1.1 eV too narrow, and can close."], "values": {"sites": {"Cu": {"Vzz_1e21_V_per_m2": 2.95, "asymmetry": 0.13, "Vzz_axis": "towards a neighbouring S", "isotope": "63Cu", "quadrupole_coupling_size_MHz": 15.7, "highest_NQR_line_MHz": 7.86}, "Ge": {"Vzz_1e21_V_per_m2": -8.05, "asymmetry": 0.72, "isotope": "73Ge", "quadrupole_coupling_size_MHz": 38.1, "highest_NQR_line_MHz": 6.08}, "S1": {"Vzz_1e21_V_per_m2": -12.6, "asymmetry": 0.7, "isotope": "33S", "quadrupole_coupling_size_MHz": 21.2, "highest_NQR_line_MHz": 11.4}, "S2": {"Vzz_1e21_V_per_m2": 13.8, "asymmetry": 0.06, "isotope": "33S", "quadrupole_coupling_size_MHz": 23.2, "highest_NQR_line_MHz": 11.6}}}, "structure": {"cell": {"a": 11.091, "b": 6.436, "c": 6.15}, "sites": [["Cu", "8b", 0.1643, 0.1651, 0], ["Ge", "4a", 0, 0.3259, 0.476], ["S", "4a", 0, 0.333, 0.8579], ["S", "8b", 0.1668, 0.1692, 0.3702]], "relaxed_in": "r²SCAN", "starting_structure": "a calculated one from the Open Quantum Materials Database"}, "ground_state": {"method": "r²SCAN", "program": "dft", "energy_above_hull_meV_per_atom": 16, "magnetic_order": "none"}, "notes_on_the_results": {"notes": ["Among the atoms of Cu, Vzz lies along 4 different directions.", "By Löwdin's projections, Cu's d orbitals hold 9.79 electrons, and dxy + dx²−y² − (dxz + dyz)/2 − dz² is +0.03, with z along the axis of Vzz. These counts move charge from anions to cations, so they compare only between sites with like neighbours, and to about 0.03 electron. A positive imbalance makes Vzz more positive, but uneven p orbitals, which aren't counted, often outweigh it.", "The remaining notes are on the crystal's structure and ground state.", "Another structure of this formula, one from the Materials Project in space group Cc, lies 7 meV per atom below the crystal."]}, "run_times": {"this_property": ["r²SCAN single point with electric field gradients (12 atoms, 180 k-points): 23 s on 4 vCPUs (AMD EPYC).", "r²SCAN single point (12 atoms, 180 k-points): 34 s on 4 vCPUs (AMD EPYC).", "Together these used 3.8 vCPU-minutes."]}}